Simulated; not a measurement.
{"what": "The passage of one Zn atom through graphene with a six-atom hole (one ring) whose 6 rim atoms each carry one H.", "series": ["Metals through graphene with a six-atom hole (one ring) whose 6 rim atoms each carry one H (the metal changes)", "Zn through openings in graphene (the opening changes)", "Zn through sheets with a six-atom hole (one ring) whose 6 rim atoms each carry one H (the sheet changes)"], "method": "Plane-wave PAW DFT in our DFT code, with a smooth cutoff about 510 eV, Gaussian smearing of 0.05 eV, a dipole correction and a search for lower electronic states at each minimum and top. Structures, and every value that names no other method, are from r²SCAN+rVV10 on a shifted 2×2 k-mesh, at its own lattice constant. The values of HSE06+rVV10, rev-vdW-DF2, RPBE are single points at those structures, and not their own minima or saddles. HSE06's rVV10 has our DFT code's own fitted damping. RPBE has no dispersion. Each value under energies includes the change that r²SCAN+rVV10 gave on a shifted 4×4 k-mesh. The periodic cell is neutral, with one guest, and the sheet free-standing, with no substrate, metal film or field. Energies are static, with no zero-point or thermal terms, and with collinear spin and no spin–orbit coupling.", "search": "The learned potential PET-MAD-S 1.6 proposed the structures: it dropped the atom on up to ten spots of each face (or of one, where they're alike) and put it at 16 random places in the sheet, all within 3.4 Å of the defect's middle, and relaxed 5 ways through, of which 1 had its minima relaxed in DFT. The minima and tops given here were then relaxed in r²SCAN+rVV10, with every atom free and the cell fixed, the tops by a climbing elastic band. The atom was also dropped into the widest channel in r²SCAN+rVV10 itself. The path is the lowest over all those hops, which may be joined through copies by symmetry. Hops that looked far lower than the highest weren't climbed. No path was tried on which the atom stays behind in place of one of the sheet's, so a lower route may exist. The landings and the path were chosen on the coarser k-mesh. In choosing the deepest minimum, one more within 0.15 eV of the lowest was also compared on the finer one.", "lab_check": "The barriers are unchecked, as we found no measured one for a metal's passage through a known opening. Against related measurements, mostly on supported sheets or bulk crystals, r²SCAN+rVV10 missed two of our marks. Taking a top under the free atom's energy plus 0.3 eV as passable, it gave 4 of 5 reported outcomes (3 of them inferred with DFT's help), but not the only one that was blocked, Au at bilayer silica. For K on graphene it gave a binding 46% (0.46 eV) stronger, and a height just over 7% lower, than those on graphite, against marks of 25% and 7%. It met our marks on 6 bond lengths in graphene's holes (1.2% off on average; 4 are EXAFS fits of N-doped carbon powders) and on adatoms' sites and magnetism (5 of 6 right, but not Co's site).", "known_errors": "The search can miss a lower path or minimum. A second one, with other random starts and twice the effort, moved 5 of 58 random cases' barriers by over 0.1 eV: one down by 0.4 eV (53%), and four up by 8 to 14%. Another learned potential led DFT to a barrier over 0.1 eV lower in 2 of 27 (by 4 to 5%), and to such a deeper minimum in 1 of 28 (by 7% of its binding). Cells about twice as large moved 10 barriers by 0.05 eV on average (1.5% of their mean, but 45% of the smallest), and their binding energies by up to 7%, though the cases that depend most on the k-mesh weren't among them. In 4 cases VASP, on the same structures, differed by up to 0.02 eV in the barrier (at most 8%) and up to 0.13 eV in the binding energy (29% of that one).", "definitions": "A minimum counts if the guest has pulled none of the sheet's atoms from its place and lies within 4.2 Å of the defect's axis, or else only where no other was found. A landing is the lowest such one that an atom dropped from that side relaxed into, which can lie within the sheet, or at which the proposed paths stopped at over 0.5 Å from the middle on that side, if the way from there has the same top. A barrier is the path's top over that landing, so it leaves out the energy to get away again afterwards. The binding energy is the free atom's and the empty sheet's, less that of the deepest minimum that counts, which needn't lie on the path. A height is over the sheet's middle plane, as that lies about the atom. The solid metal is hcp Zn.", "empty_sheet": {"cell": "C66H6", "unstrained_lattice_constant_A": 2.455, "faces_are_alike": true, "widest_straight_channel_radius_to_the_nuclei_A": 1.82, "buckling_A": 0.02, "cell_moment_muB": {"r²SCAN+rVV10": 0.0, "HSE06+rVV10": 0.0, "rev-vdW-DF2": 0.0, "RPBE": 0.0}, "work_function_of_the_upper_face_eV": 4.26, "about": "This is the lowest form that was found from starts near the plain cut. One whose atoms have hopped to other sites could be lower.", "largest_move_as_the_opening_relaxed_A": 0.13}, "free_atom_moment_muB": {"r²SCAN+rVV10": 0.0, "HSE06+rVV10": 0.0, "rev-vdW-DF2": 0.0, "RPBE": 0.0}, "energies": {"barrier_from_above_eV": {"r²SCAN+rVV10": 1.94, "HSE06+rVV10": 2.18, "rev-vdW-DF2": 1.99, "RPBE": 2.1}, "binding_energy_eV": {"r²SCAN+rVV10": 0.2, "HSE06+rVV10": 0.19, "rev-vdW-DF2": 0.15, "RPBE": -0.11}, "top_over_the_free_atom_eV": {"r²SCAN+rVV10": 1.75, "HSE06+rVV10": 1.99, "rev-vdW-DF2": 1.84, "RPBE": 2.21}, "deepest_minimum_over_the_solid_metal_eV": {"r²SCAN+rVV10": 1.49}, "top_over_the_solid_metal_eV": {"r²SCAN+rVV10": 3.43}, "deepest_minimum_over_an_adatom_on_the_perfect_sheet_eV": {"r²SCAN+rVV10": -0.05, "HSE06+rVV10": -0.04, "rev-vdW-DF2": -0.02, "RPBE": 0.01}, "top_over_an_adatom_on_the_perfect_sheet_eV": {"r²SCAN+rVV10": 1.89, "HSE06+rVV10": 2.14, "rev-vdW-DF2": 1.97, "RPBE": 2.11}}, "agreement": {"barrier_from_above": "The 4 functionals span 0.24 eV (12% of r²SCAN+rVV10's value), and agree on the sign.", "binding_energy": "The 4 functionals span 0.31 eV (155% of r²SCAN+rVV10's value), and differ in sign.", "top_over_the_free_atom": "The 4 functionals span 0.46 eV (26% of r²SCAN+rVV10's value), and agree on the sign."}, "rates": {"about": "log₁₀ of the passages a second of an atom at the upper landing, by Arrhenius's law with an assumed, and not calculated, attempt frequency of 10¹³ per second. It leaves out getting away on the far side, and the atom's leaving by easier ways.", "at_100_C": {"r²SCAN+rVV10": -13.2, "HSE06+rVV10": -16.4, "rev-vdW-DF2": -13.9, "RPBE": -15.4, "spread_in_decades": 3.2}, "at_400_C": {"r²SCAN+rVV10": -1.5, "HSE06+rVV10": -3.3, "rev-vdW-DF2": -1.9, "RPBE": -2.7, "spread_in_decades": 1.8}}, "landing_from_above": {"height_A": 2.53, "nearest_neighbours_A": {"H": [3.06, 3.07, 3.12, 3.14, 3.2, 3.21], "C": [3.67, 3.69]}, "guest_hirshfeld_moment_muB": 0.0, "guest_bader_charge_e": 0.06, "largest_move_of_a_sheet_atom_A": 0.16, "cell_moment_muB": {"r²SCAN+rVV10": 0.0, "HSE06+rVV10": 0.0, "rev-vdW-DF2": 0.0, "RPBE": 0.0}, "work_function_of_the_upper_face_eV": 4.22}, "top_of_the_path": {"height_A": -0.0, "nearest_neighbours_A": {"H": [2.03, 2.03, 2.03, 2.03, 2.2, 2.2]}, "guest_hirshfeld_moment_muB": 0.0, "guest_bader_charge_e": 0.19, "largest_move_of_a_sheet_atom_A": 1.08, "cell_moment_muB": {"r²SCAN+rVV10": 0.0, "HSE06+rVV10": 0.0, "rev-vdW-DF2": 0.0, "RPBE": 0.0}, "work_function_of_the_upper_face_eV": 4.19, "energy_of_bending_the_sheet_alone_eV": 0.61}, "path": {"about": "From above to below, in r²SCAN+rVV10, without the finer mesh. Energies count from the landing from above, and the images' include the smearing's entropy.", "steps": [{"minimum_eV": 0.0, "height_A": 2.53, "nearest_neighbours_A": {"H": [3.06, 3.07, 3.12, 3.14, 3.2, 3.21], "C": [3.67, 3.69]}}, {"hop": "climbed", "top_eV": 1.94, "images_height_A": [2.53, 2.4, 1.88, 1.04, -0.0, -1.14, -1.69, -2.3, -2.53], "images_eV": [0.0, 0.04, 0.24, 1.08, 1.94, 0.97, 0.37, 0.05, 0.0], "images_cell_moment_muB": [0, 0, 0, 0, 0, 0, 0, 0, 0]}, {"minimum_eV": 0.0, "height_A": -2.53, "nearest_neighbours_A": {"H": [3.06, 3.07, 3.12, 3.14, 3.2, 3.21], "C": [3.67, 3.69]}}], "crosses_this_far_from_the_axis_A": 0.0}, "structures": {"about": "Cartesian positions in Å, from r²SCAN+rVV10, of the guest and of 24 of the sheet's atoms about its way.", "cell": [[14.728, 0.0, 0.0], [-7.364, 12.755, 0.0], [0.0, 0.0, 14.0]], "empty": ["C -1.22 3.55 0.00", "C 0.00 2.89 -0.01", "C 2.47 -2.83 0.00", "C 2.51 -1.45 0.00", "C 2.51 1.45 -0.01", "C 3.69 0.72 0.00", "C 1.22 3.55 -0.01", "C 2.47 2.83 -0.01", "C 3.69 -0.72 0.00", "C -3.69 0.72 0.00", "C -2.47 -2.83 0.01", "C -1.22 -3.55 0.01", "C -3.69 -0.72 0.00", "C -2.51 -1.45 0.01", "C -2.50 1.45 0.00", "C -2.47 2.83 0.00", "C 0.00 -2.89 0.01", "C 1.22 -3.55 0.00", "H -1.57 -0.91 0.01", "H -1.57 0.91 0.00", "H 0.00 1.82 -0.01", "H 1.57 0.91 -0.01", "H 1.57 -0.91 0.00", "H 0.00 -1.82 0.01"], "landing_from_above": ["Zn -0.13 0.31 2.49", "C -1.22 3.55 -0.09", "C 0.00 2.89 -0.12", "C 2.47 -2.83 0.06", "C 2.50 -1.45 0.06", "C 2.50 1.45 -0.03", "C 3.69 0.72 0.01", "C 1.22 3.55 -0.07", "C 2.47 2.83 -0.04", "C 3.69 -0.72 0.04", "C -3.69 0.72 -0.06", "C -2.47 -2.83 0.02", "C -1.22 -3.55 0.05", "C -3.69 -0.72 -0.03", "C -2.50 -1.45 -0.01", "C -2.51 1.45 -0.10", "C -2.47 2.83 -0.09", "C 0.00 -2.89 0.07", "C 1.22 -3.55 0.07", "H -1.57 -0.91 -0.02", "H -1.57 0.91 -0.16", "H 0.00 1.82 -0.17", "H 1.57 0.91 -0.06", "H 1.57 -0.91 0.07", "H 0.00 -1.82 0.09"], "top_of_the_path": ["Zn 0.00 0.00 0.00", "C -1.23 3.57 -0.54", "C 0.00 2.94 -0.76", "C 2.49 -2.84 0.43", "C 2.56 -1.45 0.44", "C 2.56 1.45 -0.44", "C 3.70 0.72 -0.11", "C 1.23 3.57 -0.54", "C 2.49 2.84 -0.43", "C 3.70 -0.72 0.11", "C -3.70 0.72 -0.11", "C -2.49 -2.84 0.43", "C -1.23 -3.57 0.54", "C -3.70 -0.72 0.11", "C -2.56 -1.45 0.44", "C -2.56 1.45 -0.44", "C -2.49 2.84 -0.43", "C 0.00 -2.94 0.76", "C 1.23 -3.57 0.54", "H -1.68 -0.88 0.71", "H -1.68 0.88 -0.71", "H 0.00 1.92 -1.09", "H 1.68 0.88 -0.71", "H 1.68 -0.88 0.71", "H 0.00 -1.91 1.09"]}, "run_times": ["relaxation with r²SCAN+rVV10 in our DFT code (2 atoms): 4 s on 8 vCPUs (AMD EPYC).", "starting structures, relaxed by the learned potential PET-MAD-S 1.6 (72 atoms): 65 s on 4 vCPUs (AMD EPYC).", "r²SCAN+rVV10 relaxations in our DFT code, with searches for lower electronic states, 8 runs (72 to 73 atoms): 57 to 297 s each on 16 vCPUs (AMD EPYC).", "a search for resting places and paths, by the learned potential PET-MAD-S 1.6 (73 atoms): 723 s on 8 vCPUs (AMD EPYC).", "r²SCAN+rVV10 climbing elastic band in our DFT code, with a search for lower electronic states at its top (73 atoms): 465 s on 16 vCPUs (AMD EPYC).", "single points in our DFT code, with searches for lower electronic states, by r²SCAN+rVV10, rev-vdW-DF2, RPBE, 5 runs (1 to 73 atoms): 21 to 451 s each on 16 vCPUs (AMD EPYC, Intel Xeon 6975P-C).", "HSE06+rVV10 single point in our DFT code, started from r²SCAN+rVV10's, with searches for lower electronic states, 4 runs (1 to 73 atoms): 19 to 38 s each on one H200.", "single points in our DFT code, with searches for lower electronic states, by r²SCAN+rVV10 (72 atoms): 134 s on 16 vCPUs (AMD EPYC).", "r²SCAN+rVV10 relaxation of the solid metal in our DFT code (2 atoms): 8 s on 8 vCPUs (AMD EPYC)."]}